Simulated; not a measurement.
{"formula": "Li2BiSbTe4", "space_group": "P2/m", "property": "spin–orbit splittings at the band edges", "method": {"name": "r²SCAN with spin–orbit coupling", "program": "dft", "known_error": "In our tests on 11 semiconductors with no atom heavier than tellurium, r²SCAN's split-off energies were typically 5% under the measured ones (in Carrier and Wei, arXiv:cond-mat/0403409), while its gaps are usually too narrow, and its spin splittings have had only one test against measurement (Sakano et al., arXiv:1205.3005)."}, "notes": ["The bands, and so the gap, were made self-consistent with spin–orbit coupling, with no atom moved.", "The crystal has an inversion, which with time reversal keeps every level twofold, so no band's spins are split.", "Coordinates of k are in the reciprocal axes of the conventional cell.", "The remaining notes are on the crystal's structure and ground state.", "The ground state's two gaps alone don't show whether spin–orbit coupling has inverted the bands.", "Without spin–orbit coupling, the gap in r²SCAN+rVV10 of a compound of Pb, Bi or Po can be far wider than the real one, as it is in PbTe and Bi₂Te₃.", "With spin–orbit coupling a gap in r²SCAN+rVV10 is usually too narrow, unless the bands are inverted, so it needn't be nearer the real one than the gap without."], "caution": "Some of these results are doubtful; see the notes after them.", "values": {"r²SCAN_gap_without_the_coupling_eV": 1.12, "r²SCAN_gap_with_the_coupling_eV": 0.49, "valence_top_at": "zone-boundary point k = (0.5, 0, 0)", "conduction_bottom_at": "zone-boundary point k = (0.5, 0, 0)", "valence_spin_splitting_meV": 0, "valence_spin_splitting_coefficient_α_eV_Å": 0, "conduction_spin_splitting_meV": 0, "conduction_spin_splitting_coefficient_α_eV_Å": 0}, "structure": {"cell": {"a": 7.477, "b": 4.336, "c": 7.506, "beta": 109.49}, "sites": [["Li", "1a", 0, 0, 0], ["Li", "1f", 0, 0.5, 0.5], ["Bi", "1e", 0.5, 0.5, 0], ["Sb", "1g", 0.5, 0, 0.5], ["Te", "2m", 0.2384, 0, 0.7412], ["Te", "2n", 0.2416, 0.5, 0.2525]], "relaxed_in": "r²SCAN+rVV10", "starting_structure": "a calculated one from the Alexandria database"}, "ground_state": {"method": "r²SCAN+rVV10", "program": "dft", "energy_above_hull_meV_per_atom": 16, "magnetic_order": "none"}, "notes_on_the_results": {"notes": ["In so narrow a gap the coupling may have inverted the bands, which this calculation doesn't check.", "Without the coupling, neither edge is a threefold level that lies clear of the other bands, so no split-off energy is given."]}, "run_times": {"this_property": ["r²SCAN single point, 2 runs (8 atoms): 6 s (48 k-points) and 9 s (168 k-points) on 4 vCPUs (AMD EPYC).", "r²SCAN single point with band energies, 4 runs (8 atoms, 48 k-points): from 9 s (bands at 54 k-points) to 22 s (bands at 87 k-points) on 4 vCPUs, summing to 61 s.", "r²SCAN+SOC single point with band energies (8 atoms, 48 k-points, with a search for the band edges over many further k-points): 12 s on 16 vCPUs (Intel Xeon).", "Together these used 8.3 vCPU-minutes."]}}